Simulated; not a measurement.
{"material": "amorphous Mg₀.₆Zr₀.₄O₁.₄ on Ga₂AsP", "family": "amorphous insulators on silicon, germanium and other cubic channels", "design": {"channel": "Ga2AsP", "host": "Mg", "guest": "Zr", "share": 0.4, "nitrogen": 0}, "what": "one cell of amorphous Mg₀.₆Zr₀.₄O₁.₄", "formula": "Mg28Zr19O66", "method": "Quenched from the melt with the learned potential PET-MAD, which also gave the vibrations, and relaxed with its cell in r²SCAN (our DFT code). The gap with vibrations is from one snapshot, so its difference from the gap at rest is noisy. A gap is at Γ. It passes over one filled level for every 20 anions, and up to as many empty ones that are spread over fewer than ten atoms. The optical permittivity is from r²SCAN in VASP.", "check_against_measurements": {"summary": "This method failed its check, against internal photoemission from one group on 12 channels and photoemission from seven groups on silicon. Between channels, a change in the insulator's conduction edge over the channel's valence edge was 0.68 eV off (root mean square), where 0.5 was allowed and predicting no change gives 0.70. A change of insulator was 0.69 eV off for electrons, against 0.64, and 0.87 for holes, against 0.92. Without silica, both were about twice as far off as predicting no change. Against internal photoemission, the conduction edges of insulators other than silica lay 0.5 eV too low on silicon, on average, and 0.5 eV too high on germanium. Barriers for holes were 0.7 eV too high on average, and Al₂O₃'s and HfO₂'s on silicon 0.9 to 2.3 eV too high. Nine of the alloy channels weren't compared, SiGe among them. The channel's gap, which the barrier for electrons subtracts, is unchecked, as are the density, the permittivity and the bonds.", "properties": {}}, "caveats": ["By our own rule, a cell is partly crystallised if its cations' strongest Bragg peak is over half a perfect crystal's. Glassy ones have 0.15 to 0.4 of it, and some lie between.", "The hybrid's gaps of these glasses can miss those of real films by about 2 eV either way. Silica's is 9.9 eV against a measured 8.9 (Afanas'ev and Stesmans, 2000)."], "quench_ps": 14.4, "partly_crystallised": true, "density_g_cm3": 4.141, "optical_permittivity_zz": 3.611, "gap_ev": {"r2scan": 4.54, "hse06": 5.538, "dielectric_dependent_pbe0": 6.533, "dielectric_dependent_pbe0_with_vibrations": 6.258}, "cations": {"Mg": {"anions_around": 4.679, "median_bond_angstrom": 2.033}, "Zr": {"anions_around": 6.053, "median_bond_angstrom": 2.103}}, "largest_force_left_ev_angstrom": 0.042, "structure_from_learned_potential": {"lattice_angstrom": [[11.151, 0.0, 0.0], [0.0, 11.151, 0.0], [0.0, 0.0, 11.151]], "sites_fractional": [["Zr", 0.8904, 0.919, 0.2465], ["Mg", 0.3578, 0.0825, 0.2763], ["Mg", 0.5511, 0.8934, 0.8001], ["O", 0.097, 0.2492, 0.6948], ["O", 0.6407, 0.466, 0.5604], ["O", 0.0096, 0.3227, 0.9464], ["Zr", 0.5949, 0.2323, 0.3136], ["Zr", 0.6052, 0.7895, 0.4992], ["O", 0.7829, 0.994, 0.1127], ["Mg", 0.9404, 0.2539, 0.6174], ["O", 0.5445, 0.6659, 0.3647], ["O", 0.5242, 0.0591, 0.3214], ["Zr", 0.3236, 0.269, 0.0552], ["Zr", 0.5901, 0.215, 0.9397], ["Mg", 0.4083, 0.4296, 0.8579], ["O", 0.4699, 0.3623, 0.0096], ["O", 0.9287, 0.3602, 0.4678], ["O", 0.4975, 0.7712, 0.6596], ["O", 0.4184, 0.5998, 0.8901], ["O", 0.4747, 0.3576, 0.4198], ["O", 0.0129, 0.6342, 0.4848], ["O", 0.1697, 0.1581, 0.0558], ["Zr", 0.2198, 0.5758, 0.19], ["O", 0.1106, 0.3037, 0.3144], ["O", 0.682, 0.5903, 0.7917], ["O", 0.5257, 0.3073, 0.7863], ["O", 0.646, 0.3936, 0.2524], ["O", 0.3052, 0.141, 0.4275], ["Zr", 0.984, 0.723, 0.0499], ["Mg", 0.9768, 0.9716, 0.5511], ["O", 0.9947, 0.073, 0.2323], ["O", 0.2695, 0.3051, 0.8672], ["O", 0.2024, 0.0534, 0.7725], ["Zr", 0.9494, 0.2107, 0.3486], ["Mg", 0.3903, 0.1417, 0.7762], ["O", 0.1604, 0.474, 0.5671], ["O", 0.9547, 0.8642, 0.4113], ["Mg", 0.4809, 0.0467, 0.4932], ["Mg", 0.5948, 0.4365, 0.0968], ["Zr", 0.0978, 0.6373, 0.6654], ["Mg", 0.3173, 0.5441, 0.509], ["Mg", 0.7947, 0.1762, 0.1257], ["Zr", 0.2097, 0.1184, 0.5767], ["O", 0.1887, 0.8886, 0.9721], ["O", 0.9923, 0.0542, 0.8926], ["O", 0.9951, 0.8452, 0.6764], ["O", 0.4041, 0.4926, 0.6585], ["Mg", 0.6196, 0.9939, 0.1873], ["O", 0.1548, 0.5284, 0.7947], ["O", 0.6147, 0.1747, 0.1282], ["Mg", 0.8263, 0.9848, 0.9297], ["Mg", 0.8422, 0.7788, 0.7378], ["O", 0.8346, 0.758, 0.1544], ["O", 0.8633, 0.0931, 0.6352], ["O", 0.2127, 0.7756, 0.7546], ["Mg", 0.0861, 0.4851, 0.9502], ["Mg", 0.6206, 0.4989, 0.3894], ["O", 0.7775, 0.5845, 0.3224], ["Mg", 0.8442, 0.3085, 0.8901], ["Mg", 0.4948, 0.7, 0.0174], ["O", 0.5942, 0.1854, 0.5509], ["Mg", 0.748, 0.5483, 0.9481], ["O", 0.2029, 0.4128, 0.0908], ["O", 0.925, 0.6153, 0.7236], ["O", 0.4114, 0.1257, 0.9683], ["O", 0.1754, 0.9341, 0.5362], ["O", 0.9035, 0.3085, 0.1852], ["Zr", 0.7813, 0.5176, 0.664], ["O", 0.3862, 0.2437, 0.2202], ["Zr", 0.3202, 0.8448, 0.6114], ["O", 0.334, 0.2548, 0.6342], ["Mg", 0.117, 0.7837, 0.4273], ["Mg", 0.069, 0.2963, 0.1307], ["O", 0.5623, 0.0767, 0.8038], ["Zr", 0.0884, 0.9128, 0.8231], ["Zr", 0.0661, 0.4679, 0.4109], ["O", 0.8369, 0.359, 0.7223], ["O", 0.2401, 0.6974, 0.5379], ["Mg", 0.8719, 0.485, 0.1952], ["O", 0.3812, 0.0158, 0.6373], ["Mg", 0.1323, 0.9912, 0.1222], ["Mg", 0.5089, 0.6158, 0.741], ["O", 0.6287, 0.9561, 0.5546], ["Mg", 0.3022, 0.312, 0.358], ["O", 0.3807, 0.655, 0.1486], ["Mg", 0.2797, 0.7162, 0.9092], ["O", 0.038, 0.5494, 0.2442], ["O", 0.4221, 0.8607, 0.442], ["O", 0.439, 0.8372, 0.9199], ["O", 0.037, 0.852, 0.167], ["Mg", 0.3517, 0.9606, 0.0017], ["O", 0.0398, 0.132, 0.4924], ["O", 0.2214, 0.7341, 0.2947], ["Zr", 0.6951, 0.0711, 0.6712], ["O", 0.7675, 0.163, 0.3259], ["O", 0.7223, 0.8414, 0.3465], ["O", 0.3105, 0.9494, 0.1809], ["O", 0.9087, 0.5549, 0.0223], ["Zr", 0.6763, 0.7063, 0.2244], ["O", 0.9338, 0.8181, 0.9086], ["O", 0.7304, 0.9119, 0.7859], ["Mg", 0.8624, 0.7084, 0.4323], ["O", 0.5453, 0.832, 0.1622], ["O", 0.6365, 0.6069, 0.0719], ["Mg", 0.2184, 0.3824, 0.7041], ["O", 0.1489, 0.6425, 0.0234], ["O", 0.764, 0.1551, 0.9232], ["O", 0.2582, 0.4871, 0.3506], ["Zr", 0.3858, 0.8006, 0.2668], ["O", 0.7499, 0.7053, 0.5715], ["Zr", 0.1107, 0.1926, 0.8697], ["Zr", 0.5036, 0.339, 0.603], ["O", 0.7078, 0.3772, 0.9751]]}, "structure_after_r2scan": {"lattice_angstrom": [[11.116, 0.104, -0.077], [0.104, 11.162, -0.134], [-0.077, -0.134, 11.217]], "sites_fractional": [["Zr", 0.8905, 0.9204, 0.2468], ["Mg", 0.3558, 0.0815, 0.2764], ["Mg", 0.5608, 0.8944, 0.8012], ["O", 0.0952, 0.2506, 0.6957], ["O", 0.6448, 0.4566, 0.554], ["O", 0.008, 0.3228, 0.9459], ["Zr", 0.5854, 0.2369, 0.3089], ["Zr", 0.6057, 0.7873, 0.5003], ["O", 0.778, 0.9922, 0.1152], ["Mg", 0.9383, 0.2517, 0.6165], ["O", 0.5502, 0.6655, 0.3637], ["O", 0.5241, 0.0608, 0.3213], ["Zr", 0.3227, 0.268, 0.0541], ["Zr", 0.5897, 0.2148, 0.9407], ["Mg", 0.4091, 0.4271, 0.8585], ["O", 0.4667, 0.3622, 0.0115], ["O", 0.9281, 0.3674, 0.4723], ["O", 0.4994, 0.7724, 0.6605], ["O", 0.4199, 0.5976, 0.8917], ["O", 0.4645, 0.3383, 0.4256], ["O", 0.0156, 0.6409, 0.4831], ["O", 0.1691, 0.1585, 0.0543], ["Zr", 0.2208, 0.5747, 0.1937], ["O", 0.1073, 0.3058, 0.3154], ["O", 0.6831, 0.5877, 0.7885], ["O", 0.5209, 0.3036, 0.7873], ["O", 0.6262, 0.3988, 0.2533], ["O", 0.2957, 0.1383, 0.425], ["Zr", 0.9833, 0.7253, 0.0481], ["Mg", 0.9817, 0.9713, 0.552], ["O", 0.9884, 0.0771, 0.2291], ["O", 0.265, 0.3087, 0.8686], ["O", 0.201, 0.0515, 0.7709], ["Zr", 0.9468, 0.2164, 0.3486], ["Mg", 0.3958, 0.145, 0.7728], ["O", 0.1593, 0.4781, 0.5703], ["O", 0.9575, 0.8675, 0.4095], ["Mg", 0.4859, 0.0455, 0.4935], ["Mg", 0.5894, 0.4444, 0.0961], ["Zr", 0.0975, 0.6452, 0.6613], ["Mg", 0.317, 0.5429, 0.5124], ["Mg", 0.7925, 0.1761, 0.1294], ["Zr", 0.2094, 0.1212, 0.5759], ["O", 0.1871, 0.8914, 0.9713], ["O", 0.9926, 0.0555, 0.8912], ["O", 0.0005, 0.8348, 0.673], ["O", 0.4095, 0.4953, 0.6578], ["Mg", 0.6117, 0.9957, 0.1793], ["O", 0.1619, 0.5411, 0.8013], ["O", 0.6096, 0.1751, 0.1264], ["Mg", 0.8291, 0.9845, 0.9312], ["Mg", 0.8462, 0.7748, 0.7353], ["O", 0.8363, 0.7583, 0.1551], ["O", 0.8693, 0.0891, 0.6407], ["O", 0.2188, 0.776, 0.7544], ["Mg", 0.0827, 0.4831, 0.95], ["Mg", 0.6389, 0.506, 0.389], ["O", 0.784, 0.5832, 0.3172], ["Mg", 0.8413, 0.3065, 0.8929], ["Mg", 0.4901, 0.7036, 0.0189], ["O", 0.5969, 0.1812, 0.5636], ["Mg", 0.7447, 0.5478, 0.9467], ["O", 0.2003, 0.4114, 0.0932], ["O", 0.9287, 0.6085, 0.7175], ["O", 0.4088, 0.1253, 0.9632], ["O", 0.1735, 0.9359, 0.5391], ["O", 0.9011, 0.3131, 0.1847], ["Zr", 0.7828, 0.5119, 0.6618], ["O", 0.3814, 0.2407, 0.2197], ["Zr", 0.3223, 0.8476, 0.6128], ["O", 0.3311, 0.2571, 0.635], ["Mg", 0.1195, 0.7858, 0.4271], ["Mg", 0.0671, 0.2951, 0.1304], ["O", 0.5681, 0.0767, 0.805], ["Zr", 0.0911, 0.9128, 0.8235], ["Zr", 0.0643, 0.472, 0.412], ["O", 0.8333, 0.3539, 0.7252], ["O", 0.243, 0.7001, 0.5372], ["Mg", 0.8792, 0.4907, 0.1879], ["O", 0.3819, 0.0193, 0.6341], ["Mg", 0.1318, 0.9925, 0.1194], ["Mg", 0.5082, 0.6195, 0.7447], ["O", 0.6322, 0.9529, 0.557], ["Mg", 0.2953, 0.309, 0.358], ["O", 0.3823, 0.6505, 0.1519], ["Mg", 0.2603, 0.6741, 0.8931], ["O", 0.0397, 0.5512, 0.2462], ["O", 0.423, 0.861, 0.443], ["O", 0.461, 0.845, 0.9248], ["O", 0.0366, 0.8561, 0.1638], ["Mg", 0.3519, 0.9574, 0.9965], ["O", 0.0351, 0.1349, 0.4908], ["O", 0.2216, 0.7361, 0.2943], ["Zr", 0.7003, 0.0686, 0.674], ["O", 0.7644, 0.1753, 0.3248], ["O", 0.7272, 0.8359, 0.3534], ["O", 0.3119, 0.9474, 0.1788], ["O", 0.9089, 0.5565, 0.0179], ["Zr", 0.6782, 0.7082, 0.2248], ["O", 0.9379, 0.8172, 0.9056], ["O", 0.7382, 0.9109, 0.7846], ["Mg", 0.8627, 0.714, 0.4309], ["O", 0.5447, 0.831, 0.1689], ["O", 0.6365, 0.6105, 0.0708], ["Mg", 0.2132, 0.3839, 0.7065], ["O", 0.1469, 0.6394, 0.0283], ["O", 0.7658, 0.1549, 0.9319], ["O", 0.2565, 0.4869, 0.3539], ["Zr", 0.3857, 0.7996, 0.2676], ["O", 0.7507, 0.6981, 0.5693], ["Zr", 0.1109, 0.1919, 0.8677], ["Zr", 0.5052, 0.3374, 0.6029], ["O", 0.7032, 0.3791, 0.9755]]}, "run_times": ["r²SCAN and HSE06 on the channel's crystal in our DFT code (8 atoms): 49 s on 16 vCPUs (AMD EPYC).", "melt, quench and vibrations of the glass with PET-MAD, 6 runs (113 atoms): 1,947 to 2,046 s each on 4 vCPUs (AMD EPYC).", "r²SCAN relaxation of the glass in our DFT code, 6 runs (113 atoms): 136 to 338 s each on 16 vCPUs (AMD EPYC, Intel Xeon).", "levels of the glass in our DFT code, once with HSE06 and twice with dielectric-dependent PBE0, 6 runs (113 atoms): 216 to 600 s each on 16 vCPUs (AMD EPYC, Intel Xeon).", "melt and quench of the insulator on the channel with PET-MAD, 10 runs (237 atoms): 766 to 2,568 s each on 16 vCPUs (AMD EPYC, Intel Xeon).", "r²SCAN relaxation of the stack in our DFT code, 10 runs (237 atoms): 173 to 738 s each on 16 vCPUs (AMD EPYC, Intel Xeon)."]}